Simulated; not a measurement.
{"formula": "Ba3CeTiS6", "space_group": "R-3c", "property": "relaxed structure and formation energy", "method": {"name": "r²SCAN+rVV10", "program": "dft", "known_error": "On compounds with a large volume per atom in our tests, it missed measured formation enthalpies by 0.06 eV per atom and volumes by 1.7% on average. Its competing phases and elements may have used any of our builds. Put on one zero, their energies agreed within 0.13 meV per atom in nine of ten, but about one magnetic run in fifty ended in another state."}, "notes": ["A learned potential took the relaxation's first steps, and DFT finished it. No distortion of lower symmetry was looked for, except any that an order of spins or orbitals brings, so the crystal may be unstable against one.", "The hull is built from a list of measured and predicted phases of these elements, in the same method. Most of those were relaxed by a learned potential and then loosely by DFT, which in a few left the potential's cell as it was.", "In our tests the cohesive energies of 22 transition metals missed by 0.4 eV per atom on average, and a compound carries its elements' errors in proportion.", "The formation energy is relative to bcc Ba, fcc Ce, ω-Ti (lower in r²SCAN+rVV10 than its usual form) and orthorhombic S₈.", "Our list of phases has no other structure of this formula, so none was compared.", "r²SCAN leaves the 4f electron of trivalent Ce at the Fermi level, which can make an insulator a metal. A partly filled 4f shell has several states in r²SCAN, and a calculation can end in one that is up to 0.1 eV per atom above the lowest.", "Beside the open 4f shell of trivalent Ce, Eu or Yb, the gap in r²SCAN+rVV10 usually opens at the 4f levels, and was 4 to 8 times too narrow in our tests on five oxides.", "r²SCAN+rVV10 can choose the wrong magnetic order, or give one to a crystal that really has none.", "The moment on Ce is the spin alone, without the orbital moment, which opposes the spin and is usually larger."], "caution": "Some of these results are doubtful; see the notes after them.", "structure": {"cell": {"a": 12.064, "c": 13.791}, "sites": [["Ba", "18e", 0.3735, 0, 0.25], ["Ce", "6a", 0, 0, 0.25], ["Ti", "6b", 0, 0, 0], ["S", "36f", 0.0249, 0.1805, 0.3919]], "relaxed_in": "r²SCAN+rVV10", "before_relaxation": {"source": "a guess, made by putting other elements into another crystal's structure, and relaxing or resizing it with learned potentials", "space_group": "R-3c", "cell": {"a": 12.188, "c": 13.777}, "sites": [["Ba", "18e", 0.3735, 0, 0.25], ["Ce", "6a", 0, 0, 0.25], ["Ti", "6b", 0, 0, 0], ["S", "36f", 0.0234, 0.1791, 0.3912]]}}, "values": {"formation_energy_eV_per_atom": -2.319, "energy_above_hull_meV_per_atom": 0, "cohesive_energy_eV_per_atom": 5.45, "band_gap_eV": 0.11, "gap_is_direct": false, "least_direct_gap_eV": 0.19, "density_g_per_cm3": 4.54, "volume_Å3_per_atom": 26.34, "magnetic_order": "ferrimagnetic", "kind_of_order_is_decided_in_this_method": false, "net_moment_μB_per_formula_unit": 1.0, "dimensions_of_bonding": 3, "is_polar": false, "nearest_neighbours_Å": {"Ti–S": 2.53, "Ce–S": 2.83, "Ba–S": 3.17}, "neighbours": {"Ba": "8 S (4 at 3.17, 2 at 3.28 and 2 at 3.35 Å)", "Ce": "6 S at 2.83 Å [distorted CeS₆ trigonal prism]", "Ti": "6 S at 2.53 Å [TiS₆ octahedron]", "S": "1 Ti at 2.53 Å, 1 Ce at 2.83 Å and 4 Ba (2 at 3.17, 1 at 3.28 and 1 at 3.35 Å)"}, "shortest_distances_of_other_pairs_Å": {"Ce–Ti": 3.45, "Ba–Ti": 3.97}, "lowest_mixture_of_other_formulas": [{"formula": "Ba3TiS5", "space_group": "I4/mcm", "share_of_atoms": 0.409, "formation_energy_eV_per_atom": -2.221, "structure_is_from": "the Materials Project"}, {"formula": "BaCe2S4", "space_group": "Pnma", "share_of_atoms": 0.318, "formation_energy_eV_per_atom": -2.45, "structure_is_by_analogy": true}, {"formula": "BaS", "space_group": "Fm-3m", "share_of_atoms": 0.182, "formation_energy_eV_per_atom": -2.448, "structure_is_from": "the Materials Project"}, {"formula": "TiS", "space_group": "P-6m2", "share_of_atoms": 0.091, "formation_energy_eV_per_atom": -1.698, "structure_is_from": "the Materials Project"}], "energy_above_that_mixture_meV_per_atom": -32}, "notes_on_the_results": {"notes": ["Through its 8 S, Ba shares faces with 4 Ba and 2 Ti, edges with 4 Ba and 3 Ce, and corners with 4 Ba, 2 Ce and 2 Ti. Through its 6 S, Ce shares faces with 2 Ti, edges with 9 Ba, and corners with 6 Ba. Through its 6 S, Ti shares faces with 6 Ba and 2 Ce, and corners with 6 Ba.", "The relaxed crystal is itself among the listed phases, one built by analogy with a form of Ba₃MnUS₆.", "The magnetic order is undecided, since the lowest states are too close to rank with confidence.", "The band gap is indirect, from the zone-boundary point k = (0, 1, 0.5) to Γ. Both edges of the gap belong to the majority spin. The least direct gap within one spin lies at Γ. Here k is in the reciprocal axes of the conventional cell."]}, "run_times": {"relaxation_and_ground_state": ["The learned potential PET-MAD, first guess at the structure, which DFT may not use (22 atoms): 11 s on 4 vCPUs (Intel Xeon).", "r²SCAN+rVV10 single point, 12 runs (spin-polarised): from 33 s (22 atoms, 54 k-points, light settings) to 6.8 min (44 atoms, 54 k-points, light settings) on 16 vCPUs, summing to 20 min.", "r²SCAN+rVV10 relaxation, 2 runs (22 atoms, spin-polarised): 2.5 min (80 k-points, 5 steps) and 6.4 min (160 k-points, 6 steps) on 16 vCPUs (Intel Xeon).", "r²SCAN+rVV10 single point, 8 runs: from 9 s (22 atoms, 108 k-points, light settings) to 59 s (44 atoms, 54 k-points, spin-polarised, light settings) on 16 vCPUs, summing to 4.5 min.", "r²SCAN+rVV10 relaxation, 2 runs (22 atoms, 54 k-points, spin-polarised, 4 steps): 22 to 59 s each on 16 vCPUs (Intel Xeon).", "r²SCAN+rVV10 single point with band energies, 3 runs (22 atoms, 81 k-points, spin-polarised): from 27 s (bands at 7 k-points) to 49 s (bands at 57 k-points) on 16 vCPUs (Intel Xeon), summing to 1.9 min.", "Together these used 9.9 vCPU-hours."]}}